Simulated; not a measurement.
{"formula": "CaWO4", "space_group": "Cmc2_1", "property": "Pockels effect", "method": {"name": "r²SCAN perturbation theory for χ⁽²⁾, the Raman tensors, the Born charges and the vibrations at Γ, in a clamped cell at 0 K and at low optical frequency", "program": "The DFT code, with our own scripts for combining those by Veithen, Gonze and Ghosez's formula", "known_error": "In our tests of χ⁽²⁾, from which the electrons' part follows, on 17 crystals with gaps over 1.5 eV in r²SCAN, a main entry was typically 15% from the one measured with infrared light and at worst 3 times it, in NaNO₂, and small entries were far rougher."}, "notes": ["The electrons' response keeps r²SCAN's own gap, which is about 2.7 eV on its k-mesh, though a mesh can miss the band edges. The electrons' part of r doesn't rest on the vibrations, and is given for its own best directions.", "The values leave out spin–orbit coupling.", "The remaining notes are on the crystal's structure and ground state.", "The gap in r²SCAN is typically 20 to 30% too narrow, by our tests."], "caution": "Some of these results are doubtful; see the notes after them.", "structure": {"cell": {"a": 3.822, "b": 14.762, "c": 5.465}, "sites": [["Ca", "4a", 0, 0.1806, 0], ["W", "4a", 0, 0.4105, 0.0505], ["O", "4a", 0, 0.0865, 0.5879], ["O", "4a", 0, 0.3059, 0.2566], ["O", "4a", 0, 0.3418, 0.7792], ["O", "4a", 0, 0.4785, 0.389]], "relaxed_in": "r²SCAN", "starting_structure": "a calculated one from the Alexandria database"}, "values": {"largest_r_pm_per_V": null, "largest_n3r_pm_per_V": null, "largest_n3r_over_the_permittivity_along_the_field_pm_per_V": null, "largest_electrons_part_pm_per_V": 2.5, "refractive_indices_for_light_polarised": {"along a": 2.276, "along b": 2.12, "along c": 2.12}}, "measured": ["Measured on CaWO4 (I41/a): refractive index 1.872 (in the basal plane, ordinary index at 2500 nm).", "Measured on CaWO4 (scheelite): refractive index 1.934 (single crystal, along c, red light).", "Measured on CaWO4 (scheelite, I41/a): refractive index 1.92 (at 589 nm, in the basal plane).", "Measured on CaWO4 (scheelite): refractive index 1.918 (single crystal, in the basal plane, red light).", "Measured on CaWO4 (I41/a): refractive index 1.898 (single crystal, along c, long-wavelength electronic limit n_inf, extrapolated)."], "ground_state": {"method": "r²SCAN", "program": "dft", "energy_above_hull_meV_per_atom": 102, "magnetic_order": "none"}, "notes_on_the_results": {"notes": ["No r is given. A vibration at Γ is imaginary, at 151i cm⁻¹, so in r²SCAN the crystal would distort, unless zero-point motion or heat holds it. The ions' response is given only at a minimum. That vibration's kinetic energy is 61% O and 32% W. Moving the atoms along the vibration at 151i cm⁻¹ would lower the space group to Cc.", "The remaining notes are on the crystal's structure and ground state.", "The crystal lies 102 meV per atom above another structure of this formula, a measured one (COD 9009627) in space group I4_1/a."]}, "run_times": {"this_property": ["r²SCAN DFPT Raman tensors and χ⁽²⁾ with their ground state (12 atoms, 48 k-points, 486-point k-mesh for the density and further k-points of its own for the field's response): 2.8 min on 16 vCPUs (Intel Xeon).", "r²SCAN DFPT Γ-point phonons, permittivity and Born charges with their ground state (12 atoms, 60 k-points, 200-point k-mesh for the density and further k-points of its own for the field's response): 63 s on 16 vCPUs (Intel Xeon).", "Together these used 61 vCPU-minutes."]}}